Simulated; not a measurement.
{"formula": "Pb2HoAl3O8", "space_group": "Pn-3m", "property": "phonon spectrum", "method": {"name": "harmonic phonons by finite displacements in r²SCAN", "program": "Our DFT code for the forces and phonopy 4.13 for the interpolation, with our own scripts for the force constants and sums", "known_error": "In our tests of r²SCAN, 11 of 136 crystals with a measured structure had an imaginary mode, and in 7 crystals whose lowest mode was at 20i to 73i cm⁻¹, VASP's lay within 9 cm⁻¹ of it."}, "notes": ["The force constants are from frozen waves at 4 distinct wavevectors, on a superlattice that is at least 18 Å across.", "The LO–TO splitting is from Born charges and ε∞ found by perturbation theory in our DFT code with r²SCAN.", "The zone's boundary is listed only where a wave doubles the cell.", "The dispersion's lines are in the reciprocal axes of the conventional cell, and run from Γ up to the wave that doubles the primitive cell. A point with * is interpolated, which is least sure for the lowest branches, and can make a real mode imaginary. At ζ = 0 the longitudinal modes have their shift for that direction. Only the lowest and the highest modes are listed, and … stands for the rest.", "A negative frequency is an imaginary one.", "The vibrations are calculated without spin–orbit coupling, which can shift them with such heavy atoms.", "Our tests of these vibrations against measurement had no crystal with a partly filled 4f shell in the core.", "The remaining notes are on the crystal's structure and ground state.", "Ho is calculated as trivalent, with its 4f electrons held in the core, so their moment and levels are left out. Its PAW file is pslibrary's, regenerated with an added f projector that was set by agreement with VASP.", "The gap in r²SCAN is usually too narrow, but the 4f levels that are left out, above all Pr's and Tb's, can really lie inside a wide gap, and make the real one narrower still.", "With spin–orbit coupling a gap in r²SCAN is usually too narrow, so it needn't be nearer the real one than the gap without.", "The ground state's values with spin–orbit coupling are our DFT code's without it, plus the changes that VASP finds in r²SCAN, since our DFT code can't add it with our PAW files that hold 4f electrons in the core."], "caution": "Some of these results are doubtful; see the notes after them.", "values": {"has_imaginary_modes": true, "most_imaginary_frequency_cm-1": -65, "most_imaginary_at": "Γ", "highest_frequency_cm-1": 1012, "optical_frequencies_at_gamma_cm-1": [-65, -27, -27, -27, 45, 45, 45, 45, 45, 45, 53, 53, 53, 63, 63, 63, 67, 67, 68, 68, 68, 80, 80, 85, 85, 85, 86, 86, 86, 90, 90, 90, 94, 94, 94, 109, 109, 109, 113, 113, 119, 148, 157, 157, 157, 159, 159, 159, 171, 180, 180, 180, 184, 184, 184, 193, 199, 199, 211, 211, 211, 239, 239, 239, 254, 254, 266, 266, 266, 269, 269, 269, 271, 271, 271, 272, 272, 272, 299, 299, 313, 315, 315, 318, 318, 330, 330, 330, 332, 332, 332, 348, 348, 348, 373, 373, 373, 382, 382, 382, 384, 384, 384, 385, 385, 385, 397, 397, 399, 399, 400, 400, 400, 419, 427, 474, 479, 479, 479, 487, 487, 511, 511, 511, 537, 552, 552, 552, 558, 581, 581, 581, 597, 597, 597, 675, 675, 675, 680, 680, 680, 866, 889, 889, 889, 915, 915, 915, 935, 935, 935, 941, 941, 952, 965, 965, 973, 973, 973, 1002, 1002, 1002, 1007, 1007, 1007], "frequencies_at_zone_boundary_cm-1": {"R": [-49, -49, 40, 40, 40, 43, 43, 43, 50, 50, 50, 57, 57, 57, 67, 67, 73, 73, 73, 75, 77, 80, 80, 82, 82, 82, 84, 84, 88, 88, 88, 109, 109, 109, 114, 114, 114, 118, 118, 123, 123, 128, 128, 128, 128, 134, 134, 134, 144, 153, 153, 154, 154, 154, 162, 162, 162, 190, 190, 190, 192, 205, 205, 205, 222, 222, 222, 261, 261, 261, 264, 266, 266, 266, 290, 290, 296, 296, 296, 299, 304, 304, 309, 309, 309, 315, 315, 315, 330, 330, 330, 332, 332, 332, 339, 346, 346, 346, 354, 363, 363, 363, 376, 376, 376, 377, 377, 403, 403, 411, 411, 411, 415, 415, 415, 444, 444, 444, 459, 459, 459, 486, 508, 508, 508, 516, 516, 516, 520, 569, 569, 569, 583, 583, 583, 626, 626, 628, 628, 628, 649, 677, 677, 754, 878, 878, 878, 901, 905, 905, 905, 930, 930, 959, 959, 959, 966, 966, 966, 978, 978, 991, 991, 991, 998, 1002, 1002, 1002], "M": [-26, -26, 26, 26, 35, 35, 36, 36, 40, 40, 51, 51, 53, 53, 54, 54, 57, 57, 66, 66, 74, 74, 79, 79, 82, 82, 85, 85, 88, 88, 90, 90, 92, 92, 96, 96, 98, 98, 105, 105, 112, 112, 116, 116, 133, 133, 161, 161, 166, 166, 170, 170, 171, 171, 174, 174, 183, 183, 198, 198, 212, 212, 223, 223, 230, 230, 237, 237, 252, 252, 267, 267, 271, 271, 273, 273, 276, 276, 294, 294, 296, 296, 301, 301, 306, 306, 311, 311, 320, 320, 332, 332, 334, 334, 352, 352, 357, 357, 360, 360, 371, 371, 387, 387, 388, 388, 403, 403, 405, 405, 406, 406, 414, 414, 428, 428, 434, 434, 468, 468, 470, 470, 478, 478, 515, 515, 522, 522, 544, 544, 565, 565, 593, 593, 600, 600, 620, 620, 634, 634, 658, 658, 719, 719, 877, 877, 885, 885, 915, 915, 921, 921, 943, 943, 947, 947, 965, 965, 972, 972, 986, 986, 995, 995, 998, 998, 1008, 1008], "X": [-11, -11, -6, -6, 24, 24, 42, 42, 43, 43, 49, 49, 50, 50, 61, 61, 70, 70, 74, 74, 75, 75, 75, 75, 83, 83, 89, 89, 97, 97, 98, 98, 103, 103, 106, 106, 107, 107, 113, 113, 116, 116, 118, 118, 125, 125, 134, 134, 144, 144, 155, 155, 171, 171, 176, 176, 180, 180, 184, 184, 202, 202, 239, 239, 239, 239, 240, 240, 249, 249, 267, 267, 268, 268, 268, 268, 275, 275, 284, 284, 304, 304, 307, 307, 315, 315, 316, 316, 327, 327, 328, 328, 345, 345, 358, 358, 358, 358, 363, 363, 373, 373, 382, 382, 393, 393, 395, 395, 400, 400, 412, 412, 414, 414, 419, 419, 423, 423, 436, 436, 468, 468, 515, 515, 517, 517, 522, 522, 547, 547, 570, 570, 581, 581, 584, 584, 617, 617, 641, 641, 680, 680, 701, 701, 875, 875, 889, 889, 919, 919, 931, 931, 937, 937, 942, 942, 958, 958, 978, 978, 991, 991, 991, 991, 995, 995, 1012, 1012]}, "dispersion_cm-1": {"(ζ, 0, 0)": {"ζ = 0": [-65, -27, -27, -27, 0, 0, 0, 45, 45, 45, 45, 45, 45, 53, 53, 53, 63, 63, 67, 67, 67, 68, 68, 68, 80, 80, 85, 85, 86, 86, 86, 89, 90, 90, "…", 961, 965, 965, 973, 973, 973, 1002, 1002, 1002, 1007, 1007, 1007], "ζ = 1/4*": [-49, -23, -23, -19, 25, 25, 37, 38, 38, 46, 47, 47, 51, 52, 56, 56, 67, 67, 67, 69, 72, "…", 982, 996, 996, 999, 1004, 1010, 1010], "ζ = 1/2": [-11, -11, -6, -6, 24, 24, 42, 42, 43, 43, 49, 49, 50, 50, 61, 61, 70, 70, 74, 74, 75, 75, 75, 75, 83, 83, 89, 89, 97, 97, 98, 98, "…", 958, 958, 978, 978, 991, 991, 991, 991, 995, 995, 1012, 1012]}, "(ζ, ζ, 0)": {"ζ = 0": [-65, -27, -27, -27, 0, 0, 0, 45, 45, 45, 45, 45, 45, 53, 53, 53, 63, 63, 67, 67, 67, 68, 68, 68, 80, 80, 85, 85, 86, 86, 86, 89, 90, 90, "…", 961, 965, 965, 973, 973, 973, 1002, 1002, 1002, 1007, 1007, 1007], "ζ = 1/4*": [-45, -26, -12, -4, 28, 38, 39, 40, 43, 45, 48, 50, 52, 52, 54, "…", 996, 1001, 1003, 1010, 1010], "ζ = 1/2": [-26, -26, 26, 26, 35, 35, 36, 36, 40, 40, 51, 51, 53, 53, 54, 54, 57, 57, 66, 66, 74, 74, 79, 79, 82, 82, 85, 85, 89, 89, "…", 972, 972, 986, 986, 995, 995, 998, 998, 1008, 1008]}, "(ζ, ζ, ζ)": {"ζ = 0": [-65, -27, -27, -27, 0, 0, 0, 45, 45, 45, 45, 45, 45, 53, 53, 53, 63, 63, 67, 67, 67, 68, 68, 68, 80, 80, 85, 85, 86, 86, 86, 89, 90, 90, "…", 961, 965, 965, 973, 973, 973, 1002, 1002, 1002, 1007, 1007, 1007], "ζ = 1/4*": [-21, -19, -19, 18, 33, 33, 41, 41, 44, 48, 51, 51, 54, 54, 55, 55, 65, 65, 71, 71, 75, 75, 78, 78, "…", 986, 988, 988, 1002, 1004, 1009, 1009], "ζ = 1/2": [-49, -49, 41, 41, 41, 43, 43, 43, 49, 49, 49, 57, 57, 57, 67, 67, 73, 73, 73, 75, 77, 81, 81, 81, 81, 81, 84, 84, 88, 88, 88, 109, 109, 109, 114, 114, 114, "…", 966, 966, 966, 978, 978, 991, 991, 991, 998, 1002, 1002, 1002]}}, "density_of_states": {"bin_width_cm-1": 100, "percent_of_modes": [19, 15, 13, 15, 10, 7, 4, 1, 2, 10, 2], "percent_imaginary": 1.5}, "mean_frequency_cm-1": null, "zero_point_energy_meV_per_atom": null, "vibrational_entropy_J_per_K_mol_atoms": null, "isochoric_heat_capacity_J_per_K_mol_atoms": null}, "structure": {"origin_choice": 2, "cell": {"a": 9.429}, "sites": [["Pb", "8e", 0.3841, 0.3841, 0.3841], ["Ho", "4b", 0, 0, 0], ["Al", "12f", 0.5, 0.25, 0.75], ["O", "8e", 0.1375, 0.1375, 0.1375], ["O", "24k", 0.0908, 0.0908, 0.7654]], "relaxed_in": "r²SCAN", "starting_structure": "a measured one from the Crystallography Open Database"}, "ground_state": {"method": "r²SCAN", "program": "our DFT code", "energy_above_hull_meV_per_atom": 43, "magnetic_order_without_4f_moments": "none"}, "notes_on_the_results": {"notes": ["There are imaginary modes at 4 of the 4 wavevectors that were calculated. The lowest calculated mode is 65i cm⁻¹ at Γ. It has 94% of its kinetic energy on O. O moves furthest. So the crystal would distort at 0 K, unless zero-point motion prevents it. Heat can make such a structure stable, which harmonic phonons can't show.", "The optical frequencies at Γ are without the shift of the longitudinal modes, which takes none above the highest.", "The sums over the modes don't count as values, since they need every mode to be real. With every imaginary mode, which is 1.5% of all, taken as a real one of the same size, the sums over the zone give a mean frequency of 371 cm⁻¹, a zero-point energy of 69.0 meV per atom, and at 298 K an entropy of 24.1 and a heat capacity of 18.6 J/(K·mol of atoms). The lowest gap in the spectrum runs from 754 to 866 cm⁻¹.", "The remaining notes are on the crystal's structure and ground state.", "The ground state's band edges weren't searched for again with spin–orbit coupling, so its gap with that may be too wide."]}, "run_times": {"this_property": ["Our DFT code, r²SCAN single point (56 atoms, 16 k-points): 35 s on 4 vCPUs (AMD EPYC).", "Our DFT code, r²SCAN single point, 43 runs: from 20 s (56 atoms, 16 k-points) to 87 s (112 atoms, 8 k-points) on 16 vCPUs (AMD EPYC), summing to 36 min.", "Our DFT code, r²SCAN DFPT permittivity and Born charges with their ground state (56 atoms, 3×3×3 k-mesh): 2.4 min on 16 vCPUs (AMD EPYC).", "phonopy, phonon spectrum and thermal properties from given force constants (56 atoms): 7 s on 4 vCPUs (AMD EPYC).", "phonopy, phonon density of states from given force constants (56 atoms): 3 s on 4 vCPUs (AMD EPYC).", "phonopy, phonon dispersion from given force constants (56 atoms): 3 s on 4 vCPUs (AMD EPYC).", "Together these used 10 vCPU-hours."]}}